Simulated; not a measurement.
{"formula": "SrBi2Nb2O9", "space_group": "Cmc2_1", "property": "point defect", "of": {"defect": "Bi on Sr's site"}, "method": {"name": "HSE06 supercell at one k-point, with the atoms held where r²SCAN left them after a search in PBEsol, and corrected for its size", "program": "VASP 6.6.1, with our DFT code for the band gap and the permittivities, and pydefect 0.10.1 for the correction"}, "notes": ["Charges from +3 to +1 were calculated, in a supercell of 112 atoms whose images lie 11.2 Å apart. There, at one mean-value k-point, away from Γ, VASP relaxed ten defect structures with PBEsol, and then, with r²SCAN, the best at each charge that the defect held. A relaxation stops, often at its first step in the second functional, once it is predicted to gain under 4 meV more in the first or 8 meV in the second, and that gain is counted. One that runs out of steps may have up to 50 meV left. The size correction (after Kumagai and Oba) uses a static permittivity of 49 to 185 by axis.", "Only the nearest neighbours are listed, so longer bonds may be left out.", "In such a compound of Bi and Nb, HSE06's gap may be too wide as well as too narrow, and the levels' depths err with it."], "caution": "Some of these results are doubtful; see the notes after them.", "structure": {"cell": {"a": 24.981, "b": 5.573, "c": 5.591}, "sites": [["Sr", "4a", 0, 0.25, 0], ["Bi", "8b", 0.1998, 0.2188, 0.078], ["Nb", "8b", 0.0835, 0.2504, 0.4966], ["O", "4a", 0, 0.297, 0.4636], ["O", "8b", 0.0675, 0.0188, 0.7378], ["O", "8b", 0.0847, 0.4754, 0.1987], ["O", "8b", 0.1567, 0.1833, 0.4613], ["O", "8b", 0.2501, 0.479, 0.2829]], "relaxed_in": "r²SCAN", "starting_structure": "a calculated one from the Materials Project"}, "values": {"host_band_gap_eV": 3.64, "stable_charges": [1, 0], "further_charges_may_be_stable": true, "transition_levels": [{"charges": "+1/0", "above_valence_band_eV": null, "below_conduction_band_eV": null}]}, "ground_state": {"method": "r²SCAN", "program": "our DFT code", "energy_above_hull_meV_per_atom": 0, "magnetic_order": "none"}, "notes_on_the_results": {"notes": ["VASP then ran HSE06 on two of the defect's structures and on the perfect cell, with the atoms held. Those are the states that were stable in r²SCAN or might become so, and the hybrid hasn't tested any other charge. The valence-band top is the perfect cell's highest level, moved by r²SCAN's step from its k-point to the true top, and the gap of 3.6 eV is HSE06's by our DFT code. These values leave out spin–orbit coupling, which widens the ground state's gap by 0.02 eV.", "A carrier is widely spread in the hybrid. In so small a cell its exchange with itself and the size correction then make its level too deep, so that isn't settled.", "As the Fermi level rises through the gap, the defect's charge goes from +1 to 0. (+1/0) isn't settled, and came out 3.57 eV above the valence-band top and 0.07 eV below the conduction-band bottom. No negative state was found to be stable in the gap (but no starting structure put a second electron into the first one's distortion).", "Counting from the valence-band top, the study from r²SCAN's energies, in the same gap, has (+1/0) at 3.47 eV. That study's energy at a charge of 0 isn't plain r²SCAN's, whose self-interaction tends to spread a carrier. The trapped electron's energy is taken from its orbital, as calculated in the same structure without that carrier. Not all of that study's levels are settled.", "At a charge of +1, it has 9 O at 2.26 to 3.18 Å, where Sr had 10 O at 2.53 to 3.05 Å (of which 1 O is now 3.27 Å away). At a charge of 0, with one unpaired electron and 36% of the atoms' spin on one Nb, it has 9 O at 2.26 to 3.20 Å, where Sr had 10 O at 2.53 to 3.05 Å (of which 1 O is now 3.30 Å away).", "At a charge of 0, HSE06 leaves a force of 1.4 eV/Å, net of any in the perfect cell, on an atom, so that state might gain up to some tenths of an eV by relaxing. At a charge of 0 a carrier has a wide orbital, which in so small a cell gains up to 0.08 eV too much by exchange with itself, so it may be bound that much less.", "No run was made at a negative charge, since the search stops where PBEsol shows no level of the defect's own for more electrons, so such a state isn't ruled out.", "The remaining notes are on the crystal's structure and ground state.", "Without spin–orbit coupling, a wide gap in r²SCAN of an oxide of Bi is typically within about 10% of the measured edge of absorption."], "on_the_method": {"known_error": "This sort of defect wasn't checked systematically, but donors' levels deeper than 0.1 eV were 0.3 eV from measured ones on average, and anion vacancies' 0.5 eV."}}, "run_times": {"this_property": ["Our DFT code, r²SCAN single point (28 atoms, 36 k-points): 16 s on 4 vCPUs (Intel Xeon 6975P-C).", "Our DFT code, HSE06 single point (28 atoms, 36 k-points): 2.2 min on 16 vCPUs (AMD EPYC).", "Our DFT code, HSE06 single point with band energies (28 atoms, 36 k-points, bands at 1 k-point): 3.3 min on 16 vCPUs (AMD EPYC).", "Our DFT code, r²SCAN single point with band energies (28 atoms, 72 k-points, bands at 4 k-points): 15 s on 16 vCPUs (AMD EPYC).", "Our DFT code, r²SCAN DFPT Γ-point phonons, permittivity and Born charges with their ground state (28 atoms, 48 k-points, further k-points of its own for the field's response): 3.0 min on 16 vCPUs (AMD EPYC).", "pydefect, finite-size charge corrections, 16 runs: 2 to 3 s each on 4 vCPUs (AMD EPYC), summing to 43 s.", "Its runs, timed or not, include those on the perfect crystal, and the semilocal search for the defect's structures."]}}